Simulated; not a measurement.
{"formula": "Mg2B2O5", "space_group": "P2_1/c", "property": "infrared spectrum", "method": {"name": "r²SCAN, from the harmonic vibrations at Γ and the Born charges", "program": "dft", "known_error": "In our tests of r²SCAN on 200 measured infrared and Raman lines of 41 crystals, half of the frequencies were within 1.6% and nine in ten within 7%, soft ones worst, but no intensity was compared with a measurement."}, "notes": ["By symmetry, the optical modes are 27Ag + 27Bg, seen in Raman spectra alone; and 26Au + 25Bu, seen in infrared spectra alone.", "Only a few kinds of bond are examined in naming a mode's motion, so it may also stretch others.", "The lines are at their harmonic, transverse frequencies. Stability away from Γ wasn't calculated. Intensities are areas, averaged over directions and for a mole of the formula as it's written. A relative one has the largest as 100, and is null where symmetry forbids the line. Brackets give the direction of the field that is absorbed. Only the main shares of the kinetic energy are given.", "The remaining notes are on the crystal's structure and ground state.", "The gap in r²SCAN is typically 20 to 30% too narrow, by our tests."], "values": {"infrared_active_lines": 51, "strongest_line_cm-1": 1419, "its_intensity_km_per_mol": 1680, "total_intensity_km_per_mol": 6806, "highest_polar_longitudinal_frequency_cm-1": 1571, "lines": [{"frequency_cm-1": 103, "symmetry": "Ag", "relative_intensity": null, "raman_active": true, "kinetic_energy": "Mg 49%, O 46%"}, {"frequency_cm-1": 105, "symmetry": "Bu (⊥ b)", "relative_intensity": 0, "raman_active": false, "kinetic_energy": "O 54%, Mg 37%"}, {"frequency_cm-1": 122, "symmetry": "Bg", "relative_intensity": null, "raman_active": true, "kinetic_energy": "O 58%, Mg 37%"}, {"frequency_cm-1": 142, "symmetry": "Ag", "relative_intensity": null, "raman_active": true, "kinetic_energy": "O 57%, Mg 32%"}, {"frequency_cm-1": 143, "symmetry": "Au (∥ b)", "relative_intensity": 0, "raman_active": false, "kinetic_energy": "O 48%, Mg 48%"}, {"frequency_cm-1": 151, "symmetry": "Bg", "relative_intensity": null, "raman_active": true, "kinetic_energy": "O 65%, Mg 20%, B 15%", "motion": "shifts B₂O₅ groups"}, {"frequency_cm-1": 156, "symmetry": "Bg", "relative_intensity": null, "raman_active": true, "kinetic_energy": "O 49%, Mg 42%"}, {"frequency_cm-1": 158, "symmetry": "Ag", "relative_intensity": null, "raman_active": true, "kinetic_energy": "O 53%, Mg 39%"}, {"frequency_cm-1": 166, "symmetry": "Au (∥ b)", "relative_intensity": 2, "raman_active": false, "kinetic_energy": "O 68%, Mg 18%"}, {"frequency_cm-1": 167, "symmetry": "Ag", "relative_intensity": null, "raman_active": true, "kinetic_energy": "O 66%, Mg 27%"}, {"frequency_cm-1": 171, "symmetry": "Bu (⊥ b)", "relative_intensity": 0, "raman_active": false, "kinetic_energy": "O 62%, Mg 29%", "motion": "turns B₂O₅ groups"}, {"frequency_cm-1": 182, "symmetry": "Bg", "relative_intensity": null, "raman_active": true, "kinetic_energy": "O 74%, Mg 16%", "motion": "turns B₂O₅ groups"}, {"frequency_cm-1": 191, "symmetry": "Ag", "relative_intensity": null, "raman_active": true, "kinetic_energy": "O 67%, Mg 17%, B 16%"}, {"frequency_cm-1": 194, "symmetry": "Au (∥ b)", "relative_intensity": 2, "raman_active": false, "kinetic_energy": "O 75%, Mg 16%"}, {"frequency_cm-1": 204, "symmetry": "Bg", "relative_intensity": null, "raman_active": true, "kinetic_energy": "O 51%, Mg 44%"}, {"frequency_cm-1": 204, "symmetry": "Bu (⊥ b)", "relative_intensity": 0, "raman_active": false, "kinetic_energy": "O 63%, Mg 29%"}, {"frequency_cm-1": 218, "symmetry": "Au (∥ b)", "relative_intensity": 0, "raman_active": false, "kinetic_energy": "O 50%, Mg 42%"}, {"frequency_cm-1": 233, "symmetry": "Bu (⊥ b)", "relative_intensity": 2, "raman_active": false, "kinetic_energy": "O 74%, Mg 21%", "motion": "turns B₂O₅ groups"}, {"frequency_cm-1": 235, "symmetry": "Ag", "relative_intensity": null, "raman_active": true, "kinetic_energy": "O 71%, Mg 20%"}, {"frequency_cm-1": 236, "symmetry": "Bg", "relative_intensity": null, "raman_active": true, "kinetic_energy": "O 59%, Mg 30%"}, {"frequency_cm-1": 257, "symmetry": "Au (∥ b)", "relative_intensity": 2, "raman_active": false, "kinetic_energy": "O 54%, Mg 41%"}, {"frequency_cm-1": 262, "symmetry": "Bg", "relative_intensity": null, "raman_active": true, "kinetic_energy": "O 69%, Mg 24%"}, {"frequency_cm-1": 270, "symmetry": "Au (∥ b)", "relative_intensity": 0, "raman_active": false, "kinetic_energy": "O 58%, Mg 38%"}, {"frequency_cm-1": 272, "symmetry": "Bu (⊥ b)", "relative_intensity": 0, "raman_active": false, "kinetic_energy": "O 69%, Mg 27%"}, {"frequency_cm-1": 278, "symmetry": "Ag", "relative_intensity": null, "raman_active": true, "kinetic_energy": "O 67%, Mg 26%", "motion": "stretches Mg–O"}, {"frequency_cm-1": 281, "symmetry": "Au (∥ b)", "relative_intensity": 0, "raman_active": false, "kinetic_energy": "O 76%, Mg 16%"}, {"frequency_cm-1": 282, "symmetry": "Ag", "relative_intensity": null, "raman_active": true, "kinetic_energy": "O 56%, Mg 39%"}, {"frequency_cm-1": 283, "symmetry": "Bu (⊥ b)", "relative_intensity": 1, "raman_active": false, "kinetic_energy": "O 52%, Mg 45%"}, {"frequency_cm-1": 285, "symmetry": "Bg", "relative_intensity": null, "raman_active": true, "kinetic_energy": "O 61%, Mg 30%"}, {"frequency_cm-1": 287, "symmetry": "Bu (⊥ b)", "relative_intensity": 2, "raman_active": false, "kinetic_energy": "O 75%, Mg 20%"}, {"frequency_cm-1": 293, "symmetry": "Au (∥ b)", "relative_intensity": 1, "raman_active": false, "kinetic_energy": "O 53%, Mg 40%"}, {"frequency_cm-1": 307, "symmetry": "Bg", "relative_intensity": null, "raman_active": true, "kinetic_energy": "O 79%, Mg 18%"}, {"frequency_cm-1": 310, "symmetry": "Ag", "relative_intensity": null, "raman_active": true, "kinetic_energy": "O 72%, Mg 21%", "motion": "bends B₂O₅ groups"}, {"frequency_cm-1": 323, "symmetry": "Bg", "relative_intensity": null, "raman_active": true, "kinetic_energy": "O 49%, Mg 47%", "motion": "stretches Mg–O"}, {"frequency_cm-1": 325, "symmetry": "Au (∥ b)", "relative_intensity": 0, "raman_active": false, "kinetic_energy": "O 81%"}, {"frequency_cm-1": 335, "symmetry": "Ag", "relative_intensity": null, "raman_active": true, "kinetic_energy": "O 69%, Mg 19%", "motion": "shifts B₂O₅ groups"}, {"frequency_cm-1": 336, "symmetry": "Bg", "relative_intensity": null, "raman_active": true, "kinetic_energy": "Mg 54%, O 41%", "motion": "stretches Mg–O"}, {"frequency_cm-1": 341, "symmetry": "Bu (⊥ b)", "relative_intensity": 2, "raman_active": false, "kinetic_energy": "Mg 50%, O 48%", "motion": "stretches Mg–O"}, {"frequency_cm-1": 347, "symmetry": "Ag", "relative_intensity": null, "raman_active": true, "kinetic_energy": "O 51%, Mg 48%", "motion": "stretches Mg–O"}, {"frequency_cm-1": 348, "symmetry": "Au (∥ b)", "relative_intensity": 1, "raman_active": false, "kinetic_energy": "O 58%, Mg 35%", "motion": "stretches Mg–O"}, {"frequency_cm-1": 351, "symmetry": "Ag", "relative_intensity": null, "raman_active": true, "kinetic_energy": "Mg 60%, O 35%", "motion": "stretches Mg–O"}, {"frequency_cm-1": 353, "symmetry": "Bg", "relative_intensity": null, "raman_active": true, "kinetic_energy": "O 51%, Mg 41%", "motion": "stretches Mg–O"}, {"frequency_cm-1": 353, "symmetry": "Bu (⊥ b)", "relative_intensity": 6, "raman_active": false, "kinetic_energy": "O 62%, Mg 36%", "motion": "stretches Mg–O"}, {"frequency_cm-1": 364, "symmetry": "Au (∥ b)", "relative_intensity": 7, "raman_active": false, "kinetic_energy": "Mg 55%, O 41%", "motion": "stretches Mg–O"}, {"frequency_cm-1": 369, "symmetry": "Bu (⊥ b)", "relative_intensity": 33, "raman_active": false, "kinetic_energy": "Mg 52%, O 43%", "motion": "stretches Mg–O"}, {"frequency_cm-1": 370, "symmetry": "Ag", "relative_intensity": null, "raman_active": true, "kinetic_energy": "Mg 60%, O 35%", "motion": "stretches Mg–O"}, {"frequency_cm-1": 374, "symmetry": "Bg", "relative_intensity": null, "raman_active": true, "kinetic_energy": "O 59%, Mg 39%", "motion": "stretches Mg–O"}, {"frequency_cm-1": 384, "symmetry": "Au (∥ b)", "relative_intensity": 5, "raman_active": false, "kinetic_energy": "O 48%, Mg 45%", "motion": "stretches Mg–O"}, {"frequency_cm-1": 384, "symmetry": "Bu (⊥ b)", "relative_intensity": 15, "raman_active": false, "kinetic_energy": "Mg 56%, O 38%", "motion": "stretches Mg–O"}, {"frequency_cm-1": 406, "symmetry": "Bu (⊥ b)", "relative_intensity": 3, "raman_active": false, "kinetic_energy": "O 53%, Mg 43%", "motion": "stretches Mg–O"}, {"frequency_cm-1": 411, "symmetry": "Ag", "relative_intensity": null, "raman_active": true, "kinetic_energy": "Mg 52%, O 42%", "motion": "stretches Mg–O"}, {"frequency_cm-1": 416, "symmetry": "Bg", "relative_intensity": null, "raman_active": true, "kinetic_energy": "O 50%, Mg 44%", "motion": "stretches Mg–O"}, {"frequency_cm-1": 421, "symmetry": "Au (∥ b)", "relative_intensity": 5, "raman_active": false, "kinetic_energy": "Mg 57%, O 37%", "motion": "stretches Mg–O"}, {"frequency_cm-1": 427, "symmetry": "Ag", "relative_intensity": null, "raman_active": true, "kinetic_energy": "Mg 52%, O 45%", "motion": "stretches Mg–O"}, {"frequency_cm-1": 428, "symmetry": "Au (∥ b)", "relative_intensity": 0, "raman_active": false, "kinetic_energy": "O 53%, Mg 43%", "motion": "stretches Mg–O"}, {"frequency_cm-1": 437, "symmetry": "Bu (⊥ b)", "relative_intensity": 10, "raman_active": false, "kinetic_energy": "Mg 52%, O 43%", "motion": "stretches Mg–O"}, {"frequency_cm-1": 445, "symmetry": "Bg", "relative_intensity": null, "raman_active": true, "kinetic_energy": "Mg 67%, O 28%", "motion": "stretches Mg–O"}, {"frequency_cm-1": 481, "symmetry": "Ag", "relative_intensity": null, "raman_active": true, "kinetic_energy": "O 80%", "motion": "bends B₂O₅ groups"}, {"frequency_cm-1": 490, "symmetry": "Bu (⊥ b)", "relative_intensity": 4, "raman_active": false, "kinetic_energy": "O 70%, Mg 24%", "motion": "bends B₂O₅ groups"}, {"frequency_cm-1": 501, "symmetry": "Bg", "relative_intensity": null, "raman_active": true, "kinetic_energy": "O 70%, Mg 20%", "motion": "bends B₂O₅ groups"}, {"frequency_cm-1": 501, "symmetry": "Au (∥ b)", "relative_intensity": 0, "raman_active": false, "kinetic_energy": "O 64%, Mg 27%", "motion": "bends B₂O₅ groups"}, {"frequency_cm-1": 541, "symmetry": "Bu (⊥ b)", "relative_intensity": 0, "raman_active": false, "kinetic_energy": "O 72%, B 21%", "motion": "bends B₂O₅ groups"}, {"frequency_cm-1": 547, "symmetry": "Bg", "relative_intensity": null, "raman_active": true, "kinetic_energy": "O 69%, Mg 16%, B 15%", "motion": "bends B₂O₅ groups"}, {"frequency_cm-1": 550, "symmetry": "Au (∥ b)", "relative_intensity": 0, "raman_active": false, "kinetic_energy": "O 67%, Mg 20%", "motion": "bends B₂O₅ groups"}, {"frequency_cm-1": 552, "symmetry": "Ag", "relative_intensity": null, "raman_active": true, "kinetic_energy": "O 71%", "motion": "bends B₂O₅ groups"}, {"frequency_cm-1": 607, "symmetry": "Bu (⊥ b)", "relative_intensity": 5, "raman_active": false, "kinetic_energy": "O 81%, B 19%", "motion": "bends B₂O₅ groups"}, {"frequency_cm-1": 629, "symmetry": "Au (∥ b)", "relative_intensity": 8, "raman_active": false, "kinetic_energy": "O 75%, B 21%", "motion": "bends B₂O₅ groups"}, {"frequency_cm-1": 632, "symmetry": "Bg", "relative_intensity": null, "raman_active": true, "kinetic_energy": "O 76%, B 22%", "motion": "bends B₂O₅ groups"}, {"frequency_cm-1": 635, "symmetry": "Ag", "relative_intensity": null, "raman_active": true, "kinetic_energy": "O 72%, B 25%", "motion": "bends B₂O₅ groups"}, {"frequency_cm-1": 672, "symmetry": "Bu (⊥ b)", "relative_intensity": 8, "raman_active": false, "kinetic_energy": "B 70%, O 30%", "motion": "bends B₂O₅ groups"}, {"frequency_cm-1": 678, "symmetry": "Au (∥ b)", "relative_intensity": 16, "raman_active": false, "kinetic_energy": "B 69%, O 30%", "motion": "bends B₂O₅ groups"}, {"frequency_cm-1": 685, "symmetry": "Bg", "relative_intensity": null, "raman_active": true, "kinetic_energy": "B 56%, O 42%", "motion": "bends B₂O₅ groups"}, {"frequency_cm-1": 695, "symmetry": "Ag", "relative_intensity": null, "raman_active": true, "kinetic_energy": "B 60%, O 37%", "motion": "bends B₂O₅ groups"}, {"frequency_cm-1": 702, "symmetry": "Ag", "relative_intensity": null, "raman_active": true, "kinetic_energy": "B 59%, O 40%", "motion": "bends B₂O₅ groups"}, {"frequency_cm-1": 704, "symmetry": "Au (∥ b)", "relative_intensity": 7, "raman_active": false, "kinetic_energy": "B 62%, O 37%", "motion": "bends B₂O₅ groups"}, {"frequency_cm-1": 704, "symmetry": "Bg", "relative_intensity": null, "raman_active": true, "kinetic_energy": "B 60%, O 40%", "motion": "bends B₂O₅ groups"}, {"frequency_cm-1": 705, "symmetry": "Bu (⊥ b)", "relative_intensity": 0, "raman_active": false, "kinetic_energy": "B 74%, O 26%", "motion": "bends B₂O₅ groups"}, {"frequency_cm-1": 712, "symmetry": "Bu (⊥ b)", "relative_intensity": 1, "raman_active": false, "kinetic_energy": "O 74%, B 25%", "motion": "bends B₂O₅ groups"}, {"frequency_cm-1": 713, "symmetry": "Bg", "relative_intensity": null, "raman_active": true, "kinetic_energy": "O 57%, B 42%", "motion": "bends B₂O₅ groups"}, {"frequency_cm-1": 714, "symmetry": "Ag", "relative_intensity": null, "raman_active": true, "kinetic_energy": "O 65%, B 32%", "motion": "bends B₂O₅ groups"}, {"frequency_cm-1": 714, "symmetry": "Au (∥ b)", "relative_intensity": 0, "raman_active": false, "kinetic_energy": "O 67%, B 31%", "motion": "bends B₂O₅ groups"}, {"frequency_cm-1": 834, "symmetry": "Bu (⊥ b)", "relative_intensity": 0, "raman_active": false, "kinetic_energy": "O 79%, B 19%", "motion": "stretches B–O symmetrically"}, {"frequency_cm-1": 839, "symmetry": "Au (∥ b)", "relative_intensity": 1, "raman_active": false, "kinetic_energy": "O 79%, B 19%", "motion": "stretches B–O symmetrically"}, {"frequency_cm-1": 839, "symmetry": "Bg", "relative_intensity": null, "raman_active": true, "kinetic_energy": "O 79%, B 18%", "motion": "stretches B–O symmetrically"}, {"frequency_cm-1": 845, "symmetry": "Ag", "relative_intensity": null, "raman_active": true, "kinetic_energy": "O 80%, B 19%", "motion": "stretches B–O symmetrically"}, {"frequency_cm-1": 1026, "symmetry": "Bu (⊥ b)", "relative_intensity": 8, "raman_active": false, "kinetic_energy": "O 93%", "motion": "stretches B–O symmetrically"}, {"frequency_cm-1": 1027, "symmetry": "Ag", "relative_intensity": null, "raman_active": true, "kinetic_energy": "O 92%", "motion": "stretches B–O symmetrically"}, {"frequency_cm-1": 1037, "symmetry": "Au (∥ b)", "relative_intensity": 0, "raman_active": false, "kinetic_energy": "O 97%", "motion": "stretches B–O"}, {"frequency_cm-1": 1041, "symmetry": "Bg", "relative_intensity": null, "raman_active": true, "kinetic_energy": "O 97%", "motion": "stretches B–O"}, {"frequency_cm-1": 1143, "symmetry": "Bu (⊥ b)", "relative_intensity": 77, "raman_active": false, "kinetic_energy": "B 54%, O 46%", "motion": "stretches B–O antisymmetrically"}, {"frequency_cm-1": 1180, "symmetry": "Ag", "relative_intensity": null, "raman_active": true, "kinetic_energy": "B 56%, O 43%", "motion": "stretches B–O antisymmetrically"}, {"frequency_cm-1": 1199, "symmetry": "Bg", "relative_intensity": null, "raman_active": true, "kinetic_energy": "B 58%, O 41%", "motion": "stretches B–O antisymmetrically"}, {"frequency_cm-1": 1199, "symmetry": "Au (∥ b)", "relative_intensity": 17, "raman_active": false, "kinetic_energy": "B 57%, O 42%", "motion": "stretches B–O"}, {"frequency_cm-1": 1276, "symmetry": "Au (∥ b)", "relative_intensity": 0, "raman_active": false, "kinetic_energy": "B 68%, O 32%", "motion": "stretches B–O"}, {"frequency_cm-1": 1278, "symmetry": "Bu (⊥ b)", "relative_intensity": 24, "raman_active": false, "kinetic_energy": "B 67%, O 33%", "motion": "stretches B–O symmetrically"}, {"frequency_cm-1": 1288, "symmetry": "Bg", "relative_intensity": null, "raman_active": true, "kinetic_energy": "B 66%, O 34%", "motion": "stretches B–O symmetrically"}, {"frequency_cm-1": 1289, "symmetry": "Ag", "relative_intensity": null, "raman_active": true, "kinetic_energy": "B 65%, O 35%", "motion": "stretches B–O symmetrically"}, {"frequency_cm-1": 1384, "symmetry": "Bg", "relative_intensity": null, "raman_active": true, "kinetic_energy": "B 75%, O 25%", "motion": "stretches B–O antisymmetrically"}, {"frequency_cm-1": 1417, "symmetry": "Ag", "relative_intensity": null, "raman_active": true, "kinetic_energy": "B 73%, O 26%", "motion": "stretches B–O antisymmetrically"}, {"frequency_cm-1": 1419, "symmetry": "Bu (⊥ b)", "relative_intensity": 100, "raman_active": false, "kinetic_energy": "B 76%, O 24%", "motion": "stretches B–O antisymmetrically"}, {"frequency_cm-1": 1437, "symmetry": "Au (∥ b)", "relative_intensity": 1, "raman_active": false, "kinetic_energy": "B 72%, O 28%", "motion": "stretches B–O antisymmetrically"}, {"frequency_cm-1": 1477, "symmetry": "Ag", "relative_intensity": null, "raman_active": true, "kinetic_energy": "B 74%, O 26%", "motion": "stretches B–O antisymmetrically"}, {"frequency_cm-1": 1496, "symmetry": "Bu (⊥ b)", "relative_intensity": 21, "raman_active": false, "kinetic_energy": "B 70%, O 30%", "motion": "stretches B–O antisymmetrically"}, {"frequency_cm-1": 1508, "symmetry": "Bg", "relative_intensity": null, "raman_active": true, "kinetic_energy": "B 72%, O 28%", "motion": "stretches B–O antisymmetrically"}, {"frequency_cm-1": 1558, "symmetry": "Au (∥ b)", "relative_intensity": 0, "raman_active": false, "kinetic_energy": "B 72%, O 28%", "motion": "stretches B–O antisymmetrically"}]}, "structure": {"cell": {"a": 9.19, "b": 3.112, "c": 12.324, "beta": 104.39}, "sites": [["Mg", "4e", 0.1026, 0.2138, 0.1863], ["Mg", "4e", 0.3546, 0.707, 0.1049], ["B", "4e", 0.1693, 0.1531, 0.4396], ["B", "4e", 0.3569, 0.7254, 0.8407], ["O", "4e", 0.0538, 0.213, 0.3478], ["O", "4e", 0.1801, 0.2218, 0.0465], ["O", "4e", 0.2584, 0.7242, 0.2384], ["O", "4e", 0.3004, 0.5744, 0.9307], ["O", "4e", 0.4952, 0.198, 0.1374]], "relaxed_in": "r²SCAN", "starting_structure": "a measured one from the Crystallography Open Database"}, "ground_state": {"method": "r²SCAN", "program": "dft", "energy_above_hull_meV_per_atom": 0, "magnetic_order": "none"}, "notes_on_the_results": {"notes": ["The Born charges, as means over directions and each element's atoms, are 2.13 for Mg, 2.12 for B and −1.70 for O. A line's dipole needn't follow from the mean Born charges, since their principal values run from 0.98 to 2.79 for B and from −2.75 to −0.97 for O."]}, "run_times": {"this_property": ["r²SCAN DFPT Γ-point phonons, permittivity and Born charges with their ground state (36 atoms, 30 k-points, further k-points of its own for the field's response): 72 s on 16 vCPUs (AMD EPYC)."]}}